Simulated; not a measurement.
{"formula": "SrRhF5", "space_group": "C2/c", "property": "phonon spectrum", "method": {"name": "harmonic phonons by finite displacements in r²SCAN", "program": "Our DFT code for the forces and phonopy 4.13 for the interpolation, with our own scripts for the force constants and sums", "known_error": "In our tests of r²SCAN, 11 of 136 crystals with a measured structure had an imaginary mode, and in 7 crystals whose lowest mode was at 20i to 73i cm⁻¹, VASP's lay within 9 cm⁻¹ of it."}, "notes": ["The force constants are from frozen waves at 6 distinct wavevectors, on a superlattice that is at least 11 Å across.", "The LO–TO splitting is from Born charges and ε∞ found by perturbation theory in our DFT code with r²SCAN.", "The optical frequencies at Γ are without the shift of the longitudinal modes.", "The zone's boundary is listed only where a wave doubles the cell.", "The dispersion's lines are in the reciprocal axes of the conventional cell, and run from Γ up to the wave that doubles the primitive cell. A point with * is interpolated, which is least sure for the lowest branches, and can make a real mode imaginary. At ζ = 0 the longitudinal modes have their shift for that direction.", "A negative frequency is an imaginary one.", "Wavevectors q are in the reciprocal axes of the conventional cell.", "The remaining notes are on the crystal's structure and ground state.", "In our tests on compounds of Rh, Ir, Pd, Pt or Au with oxygen or a halogen, the gap in r²SCAN was typically 30 to 50% narrower than HSE06's, which may itself be too wide."], "caution": "Some of these results are doubtful; see the notes after them.", "structure": {"cell": {"a": 9.442, "b": 6.84, "c": 7.778, "beta": 114.43}, "sites": [["Sr", "4e", 0, 0.4547, 0.25], ["Rh", "4a", 0, 0, 0], ["F", "4e", 0, 0.0783, 0.25], ["F", "8f", 0.0134, 0.2869, 0.9717], ["F", "8f", 0.2267, 0.0245, 0.6172]], "relaxed_in": "r²SCAN", "starting_structure": "a calculated one from the Alexandria database"}, "values": {"has_imaginary_modes": true, "most_imaginary_frequency_cm-1": -39, "most_imaginary_at": "q = (1/2, 1/2, 0)", "highest_frequency_cm-1": 643, "optical_frequencies_at_gamma_cm-1": [-31, 29, 50, 111, 114, 118, 119, 135, 146, 164, 168, 168, 171, 181, 193, 197, 203, 221, 227, 232, 234, 243, 249, 259, 270, 302, 306, 314, 409, 491, 498, 508, 511, 520, 544, 548, 575, 575, 588], "highest_longitudinal_frequency_at_gamma_cm-1": 643, "frequencies_at_zone_boundary_cm-1": {"q = (1/2, 1/2, 0)": [-39, 45, 69, 69, 73, 74, 98, 102, 106, 109, 120, 146, 157, 166, 166, 177, 179, 190, 195, 212, 218, 231, 235, 244, 255, 257, 259, 267, 302, 305, 326, 401, 502, 505, 513, 515, 527, 547, 551, 581, 590, 612], "q = (1, 0, 0)": [-32, 23, 42, 51, 63, 74, 104, 116, 120, 122, 138, 144, 159, 165, 168, 168, 170, 181, 190, 194, 220, 227, 234, 243, 246, 250, 270, 274, 301, 306, 316, 409, 491, 501, 508, 511, 536, 548, 557, 575, 575, 600], "q = (1/2, 1/2, 1/2)": [41, 56, 59, 69, 74, 84, 102, 105, 112, 119, 145, 145, 153, 155, 165, 165, 177, 183, 194, 195, 232, 235, 243, 246, 252, 253, 259, 261, 297, 298, 361, 362, 502, 503, 521, 524, 539, 542, 564, 575, 588, 592], "q = (0, 0, 1/2)": [41, 41, 59, 59, 62, 62, 99, 99, 115, 115, 145, 145, 161, 161, 175, 175, 188, 188, 194, 194, 223, 223, 241, 241, 246, 246, 257, 257, 302, 302, 373, 373, 495, 495, 514, 514, 540, 540, 575, 575, 583, 583], "q = (1, 0, 1/2)": [45, 45, 63, 63, 75, 75, 119, 119, 124, 124, 144, 144, 155, 155, 159, 159, 175, 175, 183, 183, 228, 228, 242, 242, 248, 248, 266, 266, 299, 299, 367, 367, 496, 496, 516, 516, 540, 540, 563, 563, 594, 594]}, "dispersion_cm-1": {"(ζ, 0, 0)": {"ζ = 0": [-31, 0, 0, 0, 29, 50, 111, 114, 119, 119, 135, 146, 164, 168, 168, 181, 181, 193, 203, 214, 221, 227, 232, 235, 243, 249, 261, 270, 302, 306, 314, 409, 491, 498, 508, 511, 520, 548, 575, 575, 588, 643], "ζ = 1/2*": [-35, 19, 25, 53, 57, 76, 103, 107, 113, 118, 125, 156, 162, 167, 175, 181, 183, 185, 190, 192, 221, 226, 235, 241, 243, 256, 262, 267, 302, 306, 316, 409, 491, 500, 507, 511, 522, 551, 554, 575, 589, 628], "ζ = 7/12*": [-35, 21, 29, 53, 62, 79, 104, 108, 114, 118, 126, 156, 160, 162, 175, 179, 180, 184, 190, 190, 220, 226, 235, 242, 243, 259, 261, 268, 302, 306, 316, 409, 491, 500, 507, 511, 524, 549, 556, 571, 589, 622], "ζ = 1": [-32, 23, 42, 51, 63, 74, 104, 116, 120, 122, 138, 144, 159, 165, 168, 168, 170, 181, 190, 194, 220, 227, 234, 243, 246, 250, 270, 274, 301, 306, 316, 409, 491, 501, 508, 511, 536, 548, 557, 575, 575, 600]}, "(0, ζ, 0)": {"ζ = 0": [-31, 0, 0, 0, 29, 50, 111, 114, 118, 119, 137, 146, 164, 168, 171, 181, 193, 197, 199, 203, 221, 227, 234, 239, 243, 249, 259, 271, 304, 306, 314, 409, 491, 508, 511, 520, 544, 548, 565, 575, 588, 592], "ζ = 5/12*": [-34, 50, 52, 54, 59, 82, 100, 103, 108, 109, 137, 142, 160, 167, 174, 175, 181, 190, 192, 202, 218, 231, 235, 244, 249, 254, 268, 268, 302, 304, 325, 402, 501, 505, 512, 516, 546, 553, 560, 571, 578, 603], "ζ = 1/2*": [-34, 55, 55, 57, 68, 74, 101, 107, 107, 110, 138, 141, 158, 165, 167, 175, 180, 190, 190, 199, 217, 233, 236, 245, 249, 255, 268, 270, 302, 304, 325, 401, 501, 505, 512, 513, 546, 555, 560, 570, 574, 604], "ζ = 1": [-32, 23, 42, 51, 63, 74, 104, 116, 120, 122, 138, 144, 159, 165, 168, 168, 170, 181, 190, 194, 220, 227, 234, 243, 246, 250, 270, 274, 301, 306, 316, 409, 491, 501, 508, 511, 536, 548, 557, 575, 575, 600]}, "(0, 0, ζ)": {"ζ = 0": [-31, 0, 0, 0, 29, 50, 111, 117, 119, 130, 135, 146, 164, 168, 168, 174, 181, 193, 199, 203, 221, 227, 232, 235, 243, 249, 259, 270, 302, 314, 322, 409, 491, 498, 511, 520, 529, 548, 575, 575, 581, 588], "ζ = 1/4*": [27, 33, 35, 35, 47, 64, 92, 108, 116, 133, 143, 147, 152, 167, 172, 177, 184, 188, 197, 200, 219, 229, 233, 238, 242, 249, 258, 265, 301, 306, 342, 399, 493, 497, 511, 517, 532, 546, 573, 579, 579, 586], "ζ = 1/2": [41, 41, 59, 59, 62, 62, 99, 99, 115, 115, 145, 145, 161, 161, 175, 175, 188, 188, 194, 194, 223, 223, 241, 241, 246, 246, 257, 257, 302, 302, 373, 373, 495, 495, 514, 514, 540, 540, 575, 575, 583, 583]}}, "density_of_states": {"bin_width_cm-1": 40, "percent_of_modes": [2, 9, 10, 9, 15, 7, 12, 5, 2, 2, 1, 0, 9, 7, 7, 1], "percent_imaginary": 1.2}, "mean_frequency_cm-1": null, "zero_point_energy_meV_per_atom": null, "vibrational_entropy_J_per_K_mol_atoms": null, "isochoric_heat_capacity_J_per_K_mol_atoms": null}, "ground_state": {"method": "r²SCAN", "program": "our DFT code", "energy_above_hull_meV_per_atom": 48, "magnetic_order": "none"}, "notes_on_the_results": {"notes": ["There are imaginary modes at 3 of the 6 wavevectors that were calculated. The lowest calculated mode is 39i cm⁻¹ at q = (1/2, 1/2, 0). It has 99% of its kinetic energy on F. F moves furthest. So the crystal would distort at 0 K, unless zero-point motion prevents it. Heat can make such a structure stable, which harmonic phonons can't show.", "The sums over the modes don't count as values, since they need every mode to be real. With every imaginary mode, which is 1.2% of all, taken as a real one of the same size, the sums over the zone give a mean frequency of 267 cm⁻¹, a zero-point energy of 49.6 meV per atom, and at 298 K an entropy of 27.2 and a heat capacity of 21.1 J/(K·mol of atoms). The lowest gap in the spectrum runs from 274 to 297 cm⁻¹.", "The remaining notes are on the crystal's structure and ground state.", "Another structure of this formula, one built by analogy with a form of SrFeF₅, in space group P2_1/c, lies 46 meV per atom below the crystal."]}, "run_times": {"this_property": ["Our DFT code, r²SCAN single point (14 atoms, 128 k-points): 19 s on 4 vCPUs (Intel Xeon).", "Our DFT code, r²SCAN single point, 107 runs: from 7 s (14 atoms, 128 k-points) to 37 s (28 atoms, 64 k-points) on 16 vCPUs, summing to 35 min.", "Our DFT code, r²SCAN DFPT permittivity and Born charges with their ground state (14 atoms, 100 k-points, further k-points of its own for the field's response): 63 s on 16 vCPUs (Intel Xeon).", "phonopy, phonon spectrum and thermal properties from given force constants (14 atoms): 4 s on 4 vCPUs (AMD EPYC).", "phonopy, phonon density of states from given force constants (14 atoms): 4 s on 4 vCPUs (Intel Xeon).", "phonopy, phonon dispersion from given force constants (14 atoms): 2 s on 4 vCPUs (Intel Xeon).", "Together these used 9.5 vCPU-hours."]}}